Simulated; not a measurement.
{"formula": "FeCrO3", "space_group": "R-3", "property": "quasiparticle band gap", "method": {"name": "G₀W₀ from r²SCAN, without phonons or spin–orbit coupling, but for the values that name the coupling", "program": "VASP 6.6.1", "known_error": "In our tests on 16 magnetic insulators of 3d metals, G₀W₀ from r²SCAN missed the measured gap, mostly an optical one, by 0.35 eV on average and by 1.1 at worst, and was usually too narrow. Our tests of G₀W₀ on magnets broadened the response by 0.4 eV, and not by 0.1 as here, and didn't use VASP's spectral method."}, "notes": ["The least direct gap is taken within one spin.", "VASP gives the quasiparticle levels, in the ground state's magnetic order, and our own scripts extrapolate them in k-points and basis and interpolate them between k-points.", "Coordinates of k are in the reciprocal axes of the conventional cell.", "The remaining notes are on the crystal's structure and ground state.", "r²SCAN+U can choose the wrong magnetic order, or give one to a crystal that really has none."], "caution": "Some of these results are doubtful; see the notes after them.", "structure": {"cell": {"a": 5.028, "c": 13.621}, "sites": [["Fe", "6c", 0, 0, 0.1408], ["Cr", "6c", 0, 0, 0.3459], ["O", "18f", 0.0064, 0.3076, 0.252]], "relaxed_in": "r²SCAN+U (U = 2.5 eV on Fe and 1 eV on Cr)", "starting_structure": "a calculated one from the Materials Project"}, "values": {"band_gap_eV": 1.51, "gap_type": "indirect, but nearly direct", "valence_top_at": "near k = (0.21, 0.3, 1.02)", "conduction_bottom_at": "near k = (0.58, −0.46, 0.42)", "least_direct_gap_eV": 1.57, "least_direct_gap_at": "near k = (0.07, 0.4, 1.31)", "numerical_error_eV": 0.07, "band_gap_with_spin_orbit_eV": 1.52, "band_gap_in_r²SCAN_eV": 0.92, "distance_between_the_two_spins'_valence_tops_eV": 1.17, "distance_between_the_two_spins'_conduction_bottoms_eV": 1.9, "quasiparticle_weight_at_valence_top": 0.65, "quasiparticle_weight_at_conduction_bottom": 0.62}, "measured": ["Measured on CrFeO3 (alloy, R-3c): band gap 1.67 eV (diffuse reflectance at room temperature)."], "ground_state": {"method": "r²SCAN+U", "program": "our DFT code", "energy_above_hull_meV_per_atom": 5, "band_gap_eV": 1.71, "magnetic_order": "ferrimagnetic"}, "notes_on_the_results": {"notes": ["The d orbitals of Cr and Fe are filled as in the ground state, but neither r²SCAN nor G₀W₀ has a U.", "Both edges belong to the minority spin.", "The valence top of the minority spin lies 1.17 eV above the other spin's, and the conduction bottom of the minority spin lies 1.90 eV below the other spin's. The two bottoms lie 2.01 eV apart in r²SCAN+U and 2.10 eV apart in r²SCAN.", "By their charge within the atoms' spheres, at the nearest k-points that were calculated, the states at the top are 70% Cr d and 17% O p, and those at the bottom 70% Fe d and 13% Cr d. Those at the other spin's bottom are 73% Cr d. In these runs r²SCAN's own gap is 0.92 eV. The electrons' permittivity ε∞, in the RPA on r²SCAN's orbitals, is 8.2 on the finest mesh. The quasiparticles' weights Z are 0.65 at the top and 0.62 at the bottom.", "Convergence: meshes of 8 and 16 k-points, with the screening and the empty bands cut off at 100 eV, put the two edge states 1.85 eV apart. Extrapolating the mesh changes that by −0.01 eV, and extrapolating the basis by −0.33 eV. These steps are numerical, and only their sum is G₀W₀'s gap. The basis's effect was found on a coarse mesh, with cutoffs of up to 400 eV, and carried to these states by a fit on their orbitals. The gap's numerical error is about ±0.07 eV, mostly from the basis. The error of the conduction bottoms' distance is about ±0.07 eV.", "With spin–orbit coupling and the spins along c, the gap is 1.52 eV and the two spins' conduction bottoms lie 1.88 eV apart. The shifts are those of like states in self-consistent r²SCAN+U, at the edges' k-points and others near them in energy. That run has a U of 4 eV, starts from the collinear filling of the d orbitals, and tries no other.", "The main G₀W₀ runs broaden the response by 0.1 eV, on 512 frequencies, and find the self-energy by VASP's spectral method, with their GW step on an unpatched build. Those for the basis's effect, of which only the differences are used, broaden it by 0.4 eV, on 128, without that method. The numerical error has no term for either broadening, which can leave the gap too wide where the starting gap is narrow.", "The numerical error leaves out that of the integral over frequency in the basis's runs, which is least accurate for empty d levels."]}, "run_times": {"this_property": ["VASP, G₀W₀@r²SCAN quasiparticle energies with ground states in r²SCAN+U and r²SCAN, 4 runs (10 atoms, spin-polarised): from 3.0 min (4 k-points, 272 bands, 100 eV screening cutoff) to 6.5 min (4 k-points, 992 bands, 260 eV screening cutoff) on 16 vCPUs, summing to 18 min.", "VASP, G₀W₀@r²SCAN quasiparticle energies with ground states in r²SCAN+U and r²SCAN (10 atoms, 4 k-points, 1,856 bands, 400 eV screening cutoff, spin-polarised): 26 min on 32 vCPUs (AMD EPYC).", "VASP, r²SCAN+U band energies with and without spin–orbit coupling, including ground states in r²SCAN+U and r²SCAN (10 atoms, 4 k-points, spin-polarised): 9.4 min on 16 vCPUs (Intel Xeon).", "Together these used 21 vCPU-hours."]}}